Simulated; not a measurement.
{"formula": "Pd2CuAl", "space_group": "I4/mmm", "property": "electric field gradients and quadrupole couplings", "method": {"name": "r²SCAN", "program": "our DFT code", "known_error": "In our tests on 74 crystals, 83 quadrupole couplings of various elements lay typically 10% from the measured ones, and within 25% four times in five, though small ones can be far off."}, "notes": ["The gradients are for atoms at rest. Vzz is the tensor's principal value of largest size. A coupling is the size of eQVzz/h, for the isotope's tabulated quadrupole moment Q (Stone, IAEA, INDC(NDS)-0833, 2021).", "The gradient at Pd is what is left of large parts that cancel. In our repeats of gradients over 0.3 × 10²¹ V/m² that passed our other checks, our DFT code's and VASP's sizes differed by over a quarter at 3 of 36 sites of Pd and 12 of 55 of Pt."], "caution": "Some of these results are doubtful; see the notes after them.", "structure": {"cell": {"a": 4.025, "c": 6.701}, "sites": [["Pd", "4d", 0, 0.5, 0.25], ["Cu", "2a", 0, 0, 0], ["Al", "2b", 0, 0, 0.5]], "relaxed_in": "r²SCAN", "starting_structure": "a calculated one from the Open Quantum Materials Database"}, "values": {"sites": {"Pd": {"Vzz_1e21_V_per_m2": 4.95, "asymmetry": 0.0, "isotope": "105Pd", "quadrupole_coupling_size_MHz": 79.0, "highest_NQR_line_MHz": 23.7}, "Cu": {"Vzz_1e21_V_per_m2": -1.84, "asymmetry": 0.0, "Vzz_axis": "along c", "isotope": "63Cu", "quadrupole_coupling_size_MHz": 9.8, "highest_NQR_line_MHz": 4.9}, "Al": {"Vzz_1e21_V_per_m2": -0.77, "asymmetry": 0.0, "isotope": "27Al", "quadrupole_coupling_size_MHz": 2.72, "highest_NQR_line_MHz": 0.816}}}, "ground_state": {"method": "r²SCAN", "program": "our DFT code", "energy_above_hull_meV_per_atom": 0, "magnetic_order": "none"}, "notes_on_the_results": {"notes": ["By Löwdin's projections, Cu's d orbitals hold 9.77 electrons, and dxy + dx²−y² − (dxz + dyz)/2 − dz² is −0.01, with z along the axis of Vzz. These counts move charge from anions to cations, so they compare only between sites with like neighbours, and to about 0.03 electron. A positive imbalance makes Vzz more positive, but uneven p orbitals, which aren't counted, often outweigh it.", "At Pd and Al, a coarser mesh of k-points may change the gradient by up to a quarter, or by 0.04 × 10²¹ V/m² where it is small."]}, "run_times": {"this_property": ["Our DFT code, r²SCAN single point with electric field gradients (4 atoms, 19,200 k-points): 19 s on 16 vCPUs (AMD EPYC).", "Our DFT code, r²SCAN single point with electric field gradients (4 atoms, 20×20×20 k-mesh): 29 s on 4 vCPUs (AMD EPYC).", "Our DFT code, r²SCAN single point (4 atoms, 3,888 k-points): 16 s on 4 vCPUs (AMD EPYC).", "Together these used 8.1 vCPU-minutes."]}}